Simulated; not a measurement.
{"subject": "A step of wet etching: the Si–N bond of Si(NH₂)F₂–NHSiH₃, attacked in water by F⁻, with 3 further water molecules", "context": "The cluster is a free molecule that stands for one site of silicon nitride, with no lattice to hold it. The etchant is met in ammonium fluoride and buffered HF. Clusters and etchants are crossed systematically, so this needn't be a workable etch, and one step's rate isn't a film's etch rate.", "cluster_smiles": "N[Si:1](F)(F)[NH:2][SiH3]", "etchant_smiles": "[F-:3]", "numbered_atoms": "1 is the centre, 2 leaves it, and 3 or an atom like it attacks. Protons on N, O, S and halogens are free to move, so the names are of the starting forms.", "total_charge": -1, "method": {"search": "A learned potential (OrbMol-v2), with a correction for the solvent that we fitted to DFT, searched at random for the complexes, intermediates and saddles, with protons passing directly or by way of the other molecules. It kept only paths on which the named etchant breaks the named bond, though a water may bind the centre too, and which leave the cluster's other bonds whole. So an attack by another of the molecules, on another bond or on a capping group may be faster. Most of that search ran on a quicker network that we taught to copy the potential, which then refined the lowest. All structures are closed shells, so no path by way of radicals, or of the solid's own electrons and holes, was searched.", "structures_and_vibrations": "B3LYP-D4 in PySCF, in a C-PCM continuum of water with SMD's radii (but at least 2 Å for metals), then converged the lowest candidates, followed each saddle downhill to both its ends by relaxations in short steps, and gave the vibrations, by differences of its forces. Its basis is def2-SVP on H to F, and def2-TZVP on heavier atoms without the main groups' f functions, with diffuse functions on N, chalcogens and halogens. Every structure, vibration and energy here is from DFT or beyond. ", "energies": "Final energies are single points by PySCF, in the def2-TZVPD basis with density fitting, in SMD's continuum of water at 25 °C, with SMD18's radii for Br and I and at least 2 Å for each metal. Elements past Kr have def2's scalar-relativistic core potentials, and there is no other relativity, no spin–orbit coupling and no counterpoise correction. The second continuum is C-PCM, with 1.2 times the van der Waals radii (1.32 Å for H, and at least 2.4 Å for metals) and no surface tensions. The values in a vacuum are on the same structures. There most ions with two or more negative charges don't bind their last electrons, which only the basis holds in. CCSD(T) is a composite estimate of its basis limit in a vacuum, with ωB97M-V's solvation energy added: Hartree–Fock in quadruple zeta, MP2's correlation extrapolated from triple and quadruple zeta (both by PySCF), and Psi4's DLPNO-CCSD(T) less its local MP2 in triple zeta, with its normal cut-offs, but for a tight one on pairs and looser ones on triples. The bases are jun-cc-pV(n+d)Z for H, B to F and Al to Cl, cc-pwCVnZ for the d block, and aug-cc-pwCVnZ less its highest diffuse shell for the heavier p block, with core potentials from Cu on. The d block's outer cores and the heavier p block's d shells are correlated, and other cores are frozen. On 14 small reactions of ours, the local approximation was 0.014 eV (0.6% of their mean size) from canonical CCSD(T) on average, and at most 0.04 eV (3%), and bound every complex a little too weakly.", "charges_and_bond_orders": "Charges, Wiberg's bond orders (both in intrinsic atomic orbitals) and frontier levels are ωB97M-V's in SMD. Atoms are numbered by their lines in that point's own structure, and angles are in degrees.", "free_energies": "A free energy adds to each method's energy the zero-point and thermal terms of a rigid rotor and harmonic oscillator, with Grimme's free-rotor entropy for soft modes, at 1 mol/L. Each state is the lowest arrangement that was found for it, with no symmetry number or entropy of conformers, so values are for one bond. Changes of conformer and of hydrogen bonds, the moves of protons away from an intermediate's centre or within the reactants' and products' complexes, and a metal's uptake of water are all taken to be fast.", "barriers_and_rates": "The barrier is the largest rise in free energy along the path, from the separate reactants, their complex, or any intermediate that is reached before that rise's top. B3LYP-D4, with estimated thermal terms, judges which minima off the path are so reached. But where such a minimum seemed deep enough to raise the barrier, and its way in lay within about 30 kJ/mol of that top, ωB97M-V at 25 °C settles it for all methods. Every method's barrier is along the path that is lowest by ωB97M-V, which needn't be its own lowest. Rates are Eyring's, with no tunnelling or recrossing. The continuum is that of pure water at 25 °C at every temperature, which is a rough stand-in for a hot or concentrated bath, and its own entropy is counted in the energy. Bringing molecules together costs a gas's entropy here, so a barrier from the separate reactants probably grows too fast with temperature, by roughly 15 kJ/mol in 100 K, and these rates give no reliable activation energy."}, "known_errors": "These calculations missed their check against measurements, in every method. On 31 measured rates of molecules in water, ωB97M-V's barriers are 13 kJ/mol (17%) off on average, which is over a hundredfold in rate. It orders 49 of 53 clearly different pairs of molecules' rates rightly, but its differences are about as far off as the measured ones are large. Against 19 etch rates of Si, Ge and their compounds, each taken as one site's barrier, it's 27 kJ/mol (30%) off, and orders only 16 of 21 clear pairs rightly, so it doesn't predict selectivities. Its 22 activation energies are 30 kJ/mol (51%) too low on average. No molecule tested an oxidation, fluoride's attack on Si, or any bond of Si or Ge but Si–O, and nothing tested HfO₂, ZrO₂, a low-k film or any III–V compound but AlN. For Si–N bonds, ωB97M-V's barriers are 38 kJ/mol (40%) too low on average against six etch rates of silicon nitride, and they wrongly make it faster than silica in dilute HF. In our own tests, three new searches in place of the one, with an earlier and less thorough way of following them up, moved 102 barriers by 4 kJ/mol (6%) on average, 13 of them by over 10, and by at most 26. Converging and vibrating the structures again in a triple-zeta basis on every atom moved 21 smaller cases' barriers by 1.2 kJ/mol (1.4%) on average, and by at most 4. The forces leave out the grid's response. Adding it, on a finer grid, moved 34 structures' free energies by 0.3 kJ/mol on average (0.4% of a typical barrier), and by at most 3.", "separate_reactants": {"about": "The zero of every level is the cluster alone at 1 mol/L, and the etchant together with its waters at 1 mol/L, each in the continuum.", "cluster": {"centre": "Si2", "centre's_charge": 1.97, "centre's_neighbours": [{"atoms": "Si2–N5", "group": "NH(Si), which leaves", "length_ang": 1.686, "bond_order": 0.83, "charge": -1.21, "hydrogen_bonds_accepted": 0}, {"atoms": "Si2–N1", "group": "NH₂", "length_ang": 1.676, "bond_order": 0.87, "charge": -1.06, "hydrogen_bonds_accepted": 0, "angle_from_the_leaving_atom": 112}, {"atoms": "Si2–F3", "group": "F", "length_ang": 1.616, "bond_order": 0.62, "charge": -0.59, "hydrogen_bonds_accepted": 0, "angle_from_the_leaving_atom": 107}, {"atoms": "Si2–F4", "group": "F", "length_ang": 1.615, "bond_order": 0.62, "charge": -0.59, "hydrogen_bonds_accepted": 0, "angle_from_the_leaving_atom": 114}], "highest_filled_eV": -10.246, "lowest_empty_eV": 0.798}, "etchant_with_its_waters": {"molecules": "F⁻ + 3 H₂O", "highest_filled_eV": -11.043, "imaginary_modes_counted_as_real_per_cm": ["44i"]}}, "mechanism": "associative: the centre takes a new group, and the bond breaks afterwards", "lowest_path_found": [{"point": "the reactants' complex", "molecules": "Si₂H₆N₂F₂ + F⁻ + 3 H₂O", "free_energy_at_25_C_kJ_per_mol": {"ωB97M-V": 27.1, "PBE0-D3(BJ)": 25.9, "r²SCAN-D4": 22.3, "LC-ωPBE-D3(BJ)": 31.8, "CCSD(T)": 29.1, "ωB97M-V in C-PCM": 27.9}, "energy_without_thermal_terms_by_ωB97M-V_kJ_per_mol": -37.6, "centre": "Si2", "centre's_charge": 1.95, "centre's_neighbours": [{"atoms": "Si2–N5", "group": "NH(Si), which leaves", "length_ang": 1.68, "bond_order": 0.85, "charge": -1.22, "hydrogen_bonds_accepted": 0}, {"atoms": "Si2–N1", "group": "NH₂", "length_ang": 1.686, "bond_order": 0.85, "charge": -1.05, "hydrogen_bonds_accepted": 1, "angle_from_the_leaving_atom": 112}, {"atoms": "Si2–F3", "group": "F", "length_ang": 1.618, "bond_order": 0.62, "charge": -0.59, "hydrogen_bonds_accepted": 0, "angle_from_the_leaving_atom": 114}, {"atoms": "Si2–F4", "group": "F", "length_ang": 1.62, "bond_order": 0.61, "charge": -0.59, "hydrogen_bonds_accepted": 0, "angle_from_the_leaving_atom": 108}], "imaginary_modes_counted_as_real_per_cm": ["8i"]}, {"point": "saddle 1", "what": "Between the two ends of its descents, Si2–O8 forms.", "unstable_mode_per_cm": "41i", "that_mode_mostly_changes": ["Si2–O8"], "free_energy_at_25_C_kJ_per_mol": {"ωB97M-V": 52.5, "PBE0-D3(BJ)": 55.0, "r²SCAN-D4": 48.0, "LC-ωPBE-D3(BJ)": 59.4, "CCSD(T)": 58.5, "ωB97M-V in C-PCM": 48.9}, "energy_without_thermal_terms_by_ωB97M-V_kJ_per_mol": -23.7, "centre": "Si2", "centre's_charge": 1.92, "centre's_neighbours": [{"atoms": "Si2–N5", "group": "NH(Si), which leaves", "length_ang": 1.694, "bond_order": 0.82, "charge": -1.21, "hydrogen_bonds_accepted": 0}, {"atoms": "Si2–N1", "group": "NH₂", "length_ang": 1.707, "bond_order": 0.81, "charge": -1.03, "hydrogen_bonds_accepted": 1, "angle_from_the_leaving_atom": 122}, {"atoms": "Si2–F3", "group": "F", "length_ang": 1.619, "bond_order": 0.61, "charge": -0.59, "hydrogen_bonds_accepted": 0, "angle_from_the_leaving_atom": 114}, {"atoms": "Si2–F4", "group": "F", "length_ang": 1.64, "bond_order": 0.57, "charge": -0.6, "hydrogen_bonds_accepted": 0, "angle_from_the_leaving_atom": 100}, {"atoms": "Si2–O8", "group": "OH₂", "length_ang": 2.533, "bond_order": 0.14, "charge": -0.8, "hydrogen_bonds_accepted": 0, "angle_from_the_leaving_atom": 81}]}, {"point": "intermediate 1", "what": "an adduct", "molecules": "Si₂H₈N₂OF₂ + F⁻ + 2 H₂O", "free_energy_at_25_C_kJ_per_mol": {"ωB97M-V": 28.6, "PBE0-D3(BJ)": 28.7, "r²SCAN-D4": 20.9, "LC-ωPBE-D3(BJ)": 30.7, "CCSD(T)": 34.7, "ωB97M-V in C-PCM": 24.0}, "energy_without_thermal_terms_by_ωB97M-V_kJ_per_mol": -45.1, "centre": "Si2", "centre's_charge": 1.88, "centre's_neighbours": [{"atoms": "Si2–N5", "group": "NH(Si), which leaves", "length_ang": 1.725, "bond_order": 0.76, "charge": -1.19, "hydrogen_bonds_accepted": 0}, {"atoms": "Si2–N1", "group": "NH₂", "length_ang": 1.733, "bond_order": 0.76, "charge": -1.02, "hydrogen_bonds_accepted": 1, "angle_from_the_leaving_atom": 124}, {"atoms": "Si2–F3", "group": "F", "length_ang": 1.653, "bond_order": 0.57, "charge": -0.61, "hydrogen_bonds_accepted": 0, "angle_from_the_leaving_atom": 119}, {"atoms": "Si2–F4", "group": "F", "length_ang": 1.716, "bond_order": 0.48, "charge": -0.64, "hydrogen_bonds_accepted": 0, "angle_from_the_leaving_atom": 91}, {"atoms": "Si2–O8", "group": "OH₂", "length_ang": 1.862, "bond_order": 0.44, "charge": -0.78, "hydrogen_bonds_accepted": 0, "angle_from_the_leaving_atom": 89}]}, {"point": "saddle 2", "what": "Between the two ends of its descents, H13 moves from O8 to O10 and H18 moves from O10 to F7.", "unstable_mode_per_cm": "656i", "that_mode_mostly_changes": ["O10–H13", "O8–H13"], "free_energy_at_25_C_kJ_per_mol": {"ωB97M-V": 51.9, "PBE0-D3(BJ)": 45.8, "r²SCAN-D4": 37.6, "LC-ωPBE-D3(BJ)": 49.9, "CCSD(T)": 61.6, "ωB97M-V in C-PCM": 48.7}, "energy_without_thermal_terms_by_ωB97M-V_kJ_per_mol": -18.8, "centre": "Si2", "centre's_charge": 1.88, "centre's_neighbours": [{"atoms": "Si2–N5", "group": "NH(Si), which leaves", "length_ang": 1.728, "bond_order": 0.76, "charge": -1.19, "hydrogen_bonds_accepted": 0}, {"atoms": "Si2–N1", "group": "NH₂", "length_ang": 1.733, "bond_order": 0.76, "charge": -1.02, "hydrogen_bonds_accepted": 1, "angle_from_the_leaving_atom": 126}, {"atoms": "Si2–F3", "group": "F", "length_ang": 1.709, "bond_order": 0.5, "charge": -0.66, "hydrogen_bonds_accepted": 0, "angle_from_the_leaving_atom": 93}, {"atoms": "Si2–F4", "group": "F", "length_ang": 1.657, "bond_order": 0.57, "charge": -0.61, "hydrogen_bonds_accepted": 0, "angle_from_the_leaving_atom": 116}, {"atoms": "Si2–O8", "group": "OH₂", "length_ang": 1.867, "bond_order": 0.42, "charge": -0.77, "hydrogen_bonds_accepted": 0, "angle_from_the_leaving_atom": 89}], "other_changing_bonds": [{"atoms": "F7–H18", "length_ang": 1.303, "bond_order": 0.28}, {"atoms": "O8–H13", "length_ang": 1.192, "bond_order": 0.43}, {"atoms": "O10–H13", "length_ang": 1.22, "bond_order": 0.41}, {"atoms": "O10–H18", "length_ang": 1.087, "bond_order": 0.56}]}, {"point": "intermediate 2", "what": "an adduct", "molecules": "Si₂H₇N₂OF₂⁻ + HF + 2 H₂O", "free_energy_at_25_C_kJ_per_mol": {"ωB97M-V": 21.3, "PBE0-D3(BJ)": 19.2, "r²SCAN-D4": 11.6, "LC-ωPBE-D3(BJ)": 23.3, "CCSD(T)": 27.0, "ωB97M-V in C-PCM": 18.5}, "energy_without_thermal_terms_by_ωB97M-V_kJ_per_mol": -54.4, "centre": "Si2", "centre's_charge": 1.87, "centre's_neighbours": [{"atoms": "Si2–N5", "group": "NH(Si), which leaves", "length_ang": 1.736, "bond_order": 0.74, "charge": -1.19, "hydrogen_bonds_accepted": 0}, {"atoms": "Si2–N1", "group": "NH₂", "length_ang": 1.765, "bond_order": 0.69, "charge": -0.99, "hydrogen_bonds_accepted": 1, "angle_from_the_leaving_atom": 123}, {"atoms": "Si2–F3", "group": "F", "length_ang": 1.715, "bond_order": 0.48, "charge": -0.67, "hydrogen_bonds_accepted": 0, "angle_from_the_leaving_atom": 92}, {"atoms": "Si2–F4", "group": "F", "length_ang": 1.784, "bond_order": 0.41, "charge": -0.63, "hydrogen_bonds_accepted": 1, "angle_from_the_leaving_atom": 88}, {"atoms": "Si2–O8", "group": "OH", "length_ang": 1.686, "bond_order": 0.69, "charge": -0.93, "hydrogen_bonds_accepted": 0, "angle_from_the_leaving_atom": 121}]}, {"point": "saddle 3", "what": "Between the two ends of its descents, H12 moves from F7 to O10 and H22 moves from O10 to N1.", "unstable_mode_per_cm": "694i", "that_mode_mostly_changes": ["N1–H22", "O10–H22", "F7–H12", "O10–H12"], "free_energy_at_25_C_kJ_per_mol": {"ωB97M-V": 21.9, "PBE0-D3(BJ)": 15.2, "r²SCAN-D4": 5.0, "LC-ωPBE-D3(BJ)": 19.8, "CCSD(T)": 31.1, "ωB97M-V in C-PCM": 20.2}, "energy_without_thermal_terms_by_ωB97M-V_kJ_per_mol": -47.3, "centre": "Si2", "centre's_charge": 1.88, "centre's_neighbours": [{"atoms": "Si2–N5", "group": "NH(Si), which leaves", "length_ang": 1.731, "bond_order": 0.76, "charge": -1.19, "hydrogen_bonds_accepted": 0}, {"atoms": "Si2–N1", "group": "NH₂", "length_ang": 1.787, "bond_order": 0.64, "charge": -0.94, "hydrogen_bonds_accepted": 1, "angle_from_the_leaving_atom": 122}, {"atoms": "Si2–F3", "group": "F", "length_ang": 1.711, "bond_order": 0.48, "charge": -0.66, "hydrogen_bonds_accepted": 0, "angle_from_the_leaving_atom": 93}, {"atoms": "Si2–F4", "group": "F", "length_ang": 1.774, "bond_order": 0.42, "charge": -0.63, "hydrogen_bonds_accepted": 1, "angle_from_the_leaving_atom": 89}, {"atoms": "Si2–O8", "group": "OH", "length_ang": 1.681, "bond_order": 0.7, "charge": -0.92, "hydrogen_bonds_accepted": 0, "angle_from_the_leaving_atom": 122}], "other_changing_bonds": [{"atoms": "N1–H22", "length_ang": 1.413, "bond_order": 0.33}, {"atoms": "F7–H12", "length_ang": 1.178, "bond_order": 0.37}, {"atoms": "O10–H12", "length_ang": 1.172, "bond_order": 0.46}, {"atoms": "O10–H22", "length_ang": 1.129, "bond_order": 0.52}]}, {"point": "intermediate 3", "what": "an adduct", "molecules": "Si₂H₈N₂OF₂ + F⁻ + 2 H₂O", "free_energy_at_25_C_kJ_per_mol": {"ωB97M-V": -15.0, "PBE0-D3(BJ)": -13.9, "r²SCAN-D4": -23.6, "LC-ωPBE-D3(BJ)": -11.7, "CCSD(T)": -11.6, "ωB97M-V in C-PCM": -18.9}, "energy_without_thermal_terms_by_ωB97M-V_kJ_per_mol": -100.4, "centre": "Si2", "centre's_charge": 1.9, "centre's_neighbours": [{"atoms": "Si2–N5", "group": "NH(Si), which leaves", "length_ang": 1.722, "bond_order": 0.77, "charge": -1.2, "hydrogen_bonds_accepted": 0}, {"atoms": "Si2–N1", "group": "NH₃", "length_ang": 1.978, "bond_order": 0.43, "charge": -0.79, "hydrogen_bonds_accepted": 0, "angle_from_the_leaving_atom": 90}, {"atoms": "Si2–F3", "group": "F", "length_ang": 1.656, "bond_order": 0.57, "charge": -0.61, "hydrogen_bonds_accepted": 0, "angle_from_the_leaving_atom": 121}, {"atoms": "Si2–F4", "group": "F", "length_ang": 1.705, "bond_order": 0.49, "charge": -0.64, "hydrogen_bonds_accepted": 0, "angle_from_the_leaving_atom": 92}, {"atoms": "Si2–O8", "group": "OH", "length_ang": 1.655, "bond_order": 0.74, "charge": -0.94, "hydrogen_bonds_accepted": 0, "angle_from_the_leaving_atom": 124}]}, {"point": "saddle 4", "what": "Between the two ends of its descents, Si2–F7 forms.", "unstable_mode_per_cm": "151i", "that_mode_mostly_changes": ["Si2–F7"], "free_energy_at_25_C_kJ_per_mol": {"ωB97M-V": 16.3, "PBE0-D3(BJ)": 26.5, "r²SCAN-D4": 11.3, "LC-ωPBE-D3(BJ)": 21.8, "CCSD(T)": 24.9, "ωB97M-V in C-PCM": 20.9}, "energy_without_thermal_terms_by_ωB97M-V_kJ_per_mol": -59.6, "centre": "Si2", "centre's_charge": 1.89, "centre's_neighbours": [{"atoms": "Si2–N5", "group": "NH(Si), which leaves", "length_ang": 1.747, "bond_order": 0.69, "charge": -1.21, "hydrogen_bonds_accepted": 0}, {"atoms": "Si2–N1", "group": "NH₃", "length_ang": 1.923, "bond_order": 0.47, "charge": -0.76, "hydrogen_bonds_accepted": 0, "angle_from_the_leaving_atom": 99}, {"atoms": "Si2–F3", "group": "F", "length_ang": 1.705, "bond_order": 0.49, "charge": -0.63, "hydrogen_bonds_accepted": 0, "angle_from_the_leaving_atom": 95}, {"atoms": "Si2–F4", "group": "F", "length_ang": 1.681, "bond_order": 0.52, "charge": -0.64, "hydrogen_bonds_accepted": 0, "angle_from_the_leaving_atom": 98}, {"atoms": "Si2–F7", "group": "F", "length_ang": 2.426, "bond_order": 0.15, "charge": -0.68, "hydrogen_bonds_accepted": 2, "angle_from_the_leaving_atom": 170}, {"atoms": "Si2–O8", "group": "OH", "length_ang": 1.696, "bond_order": 0.68, "charge": -0.92, "hydrogen_bonds_accepted": 0, "angle_from_the_leaving_atom": 109}]}, {"point": "intermediate 4", "what": "an adduct", "molecules": "Si₂H₈N₂OF₃⁻ + 2 H₂O", "free_energy_at_25_C_kJ_per_mol": {"ωB97M-V": -17.9, "PBE0-D3(BJ)": -9.5, "r²SCAN-D4": -23.7, "LC-ωPBE-D3(BJ)": -12.1, "CCSD(T)": -11.6, "ωB97M-V in C-PCM": -18.7}, "energy_without_thermal_terms_by_ωB97M-V_kJ_per_mol": -110.5, "centre": "Si2", "centre's_charge": 1.89, "centre's_neighbours": [{"atoms": "Si2–N5", "group": "NH(Si), which leaves", "length_ang": 1.828, "bond_order": 0.59, "charge": -1.17, "hydrogen_bonds_accepted": 1}, {"atoms": "Si2–N1", "group": "NH₃", "length_ang": 1.995, "bond_order": 0.4, "charge": -0.76, "hydrogen_bonds_accepted": 0, "angle_from_the_leaving_atom": 90}, {"atoms": "Si2–F3", "group": "F", "length_ang": 1.729, "bond_order": 0.47, "charge": -0.65, "hydrogen_bonds_accepted": 0, "angle_from_the_leaving_atom": 90}, {"atoms": "Si2–F4", "group": "F", "length_ang": 1.732, "bond_order": 0.49, "charge": -0.66, "hydrogen_bonds_accepted": 0, "angle_from_the_leaving_atom": 176}, {"atoms": "Si2–F7", "group": "F", "length_ang": 1.713, "bond_order": 0.51, "charge": -0.65, "hydrogen_bonds_accepted": 0, "angle_from_the_leaving_atom": 95}, {"atoms": "Si2–O8", "group": "OH", "length_ang": 1.756, "bond_order": 0.57, "charge": -0.91, "hydrogen_bonds_accepted": 1, "angle_from_the_leaving_atom": 91}]}, {"point": "saddle 5", "what": "Between the two ends of its descents, H13 moves from O10 to N5.", "unstable_mode_per_cm": "866i", "that_mode_mostly_changes": ["O10–H13", "N5–H13"], "free_energy_at_25_C_kJ_per_mol": {"ωB97M-V": 5.0, "PBE0-D3(BJ)": 6.5, "r²SCAN-D4": -10.1, "LC-ωPBE-D3(BJ)": 6.7, "CCSD(T)": 12.1, "ωB97M-V in C-PCM": 3.4}, "energy_without_thermal_terms_by_ωB97M-V_kJ_per_mol": -80.3, "note": "By ωB97M-V, with the thermal terms, it lies under a neighbouring minimum, and so is no barrier from that side.", "centre": "Si2", "centre's_charge": 1.9, "centre's_neighbours": [{"atoms": "Si2–N5", "group": "NH₂(Si), which leaves", "length_ang": 1.899, "bond_order": 0.5, "charge": -1.03, "hydrogen_bonds_accepted": 0}, {"atoms": "Si2–N1", "group": "NH₃", "length_ang": 1.968, "bond_order": 0.43, "charge": -0.77, "hydrogen_bonds_accepted": 0, "angle_from_the_leaving_atom": 91}, {"atoms": "Si2–F3", "group": "F", "length_ang": 1.721, "bond_order": 0.48, "charge": -0.64, "hydrogen_bonds_accepted": 0, "angle_from_the_leaving_atom": 89}, {"atoms": "Si2–F4", "group": "F", "length_ang": 1.71, "bond_order": 0.51, "charge": -0.65, "hydrogen_bonds_accepted": 0, "angle_from_the_leaving_atom": 177}, {"atoms": "Si2–F7", "group": "F", "length_ang": 1.702, "bond_order": 0.51, "charge": -0.65, "hydrogen_bonds_accepted": 0, "angle_from_the_leaving_atom": 92}, {"atoms": "Si2–O8", "group": "OH", "length_ang": 1.744, "bond_order": 0.58, "charge": -0.92, "hydrogen_bonds_accepted": 1, "angle_from_the_leaving_atom": 89}], "other_changing_bonds": [{"atoms": "N5–H13", "length_ang": 1.224, "bond_order": 0.5}, {"atoms": "O10–H13", "length_ang": 1.308, "bond_order": 0.35}]}, {"point": "intermediate 5", "what": "an adduct", "molecules": "Si₂H₉N₂OF₃ + OH⁻ + H₂O", "free_energy_at_25_C_kJ_per_mol": {"ωB97M-V": 6.6, "PBE0-D3(BJ)": 10.9, "r²SCAN-D4": -3.7, "LC-ωPBE-D3(BJ)": 9.6, "CCSD(T)": 12.5, "ωB97M-V in C-PCM": 7.4}, "energy_without_thermal_terms_by_ωB97M-V_kJ_per_mol": -85.3, "centre": "Si2", "centre's_charge": 1.91, "centre's_neighbours": [{"atoms": "Si2–N5", "group": "NH₂(Si), which leaves", "length_ang": 1.939, "bond_order": 0.46, "charge": -0.97, "hydrogen_bonds_accepted": 0}, {"atoms": "Si2–N1", "group": "NH₃", "length_ang": 1.95, "bond_order": 0.45, "charge": -0.78, "hydrogen_bonds_accepted": 0, "angle_from_the_leaving_atom": 90}, {"atoms": "Si2–F3", "group": "F", "length_ang": 1.717, "bond_order": 0.48, "charge": -0.64, "hydrogen_bonds_accepted": 0, "angle_from_the_leaving_atom": 88}, {"atoms": "Si2–F4", "group": "F", "length_ang": 1.699, "bond_order": 0.52, "charge": -0.64, "hydrogen_bonds_accepted": 0, "angle_from_the_leaving_atom": 178}, {"atoms": "Si2–F7", "group": "F", "length_ang": 1.698, "bond_order": 0.52, "charge": -0.65, "hydrogen_bonds_accepted": 0, "angle_from_the_leaving_atom": 90}, {"atoms": "Si2–O8", "group": "OH", "length_ang": 1.739, "bond_order": 0.59, "charge": -0.92, "hydrogen_bonds_accepted": 1, "angle_from_the_leaving_atom": 88}]}, {"point": "saddle 6", "what": "Between the two ends of its descents, H12 moves from N1 to O10.", "unstable_mode_per_cm": "1017i", "that_mode_mostly_changes": ["N1–H12", "O10–H12"], "free_energy_at_25_C_kJ_per_mol": {"ωB97M-V": 13.8, "PBE0-D3(BJ)": 17.2, "r²SCAN-D4": 0.1, "LC-ωPBE-D3(BJ)": 16.8, "CCSD(T)": 22.6, "ωB97M-V in C-PCM": 13.4}, "energy_without_thermal_terms_by_ωB97M-V_kJ_per_mol": -70.3, "centre": "Si2", "centre's_charge": 1.9, "centre's_neighbours": [{"atoms": "Si2–N5", "group": "NH₂(Si), which leaves", "length_ang": 2.027, "bond_order": 0.38, "charge": -0.94, "hydrogen_bonds_accepted": 0}, {"atoms": "Si2–N1", "group": "NH₂", "length_ang": 1.857, "bond_order": 0.55, "charge": -0.9, "hydrogen_bonds_accepted": 1, "angle_from_the_leaving_atom": 90}, {"atoms": "Si2–F3", "group": "F", "length_ang": 1.723, "bond_order": 0.48, "charge": -0.64, "hydrogen_bonds_accepted": 0, "angle_from_the_leaving_atom": 86}, {"atoms": "Si2–F4", "group": "F", "length_ang": 1.703, "bond_order": 0.52, "charge": -0.65, "hydrogen_bonds_accepted": 0, "angle_from_the_leaving_atom": 175}, {"atoms": "Si2–F7", "group": "F", "length_ang": 1.713, "bond_order": 0.5, "charge": -0.65, "hydrogen_bonds_accepted": 0, "angle_from_the_leaving_atom": 85}, {"atoms": "Si2–O8", "group": "OH", "length_ang": 1.744, "bond_order": 0.58, "charge": -0.92, "hydrogen_bonds_accepted": 1, "angle_from_the_leaving_atom": 89}], "other_changing_bonds": [{"atoms": "N1–H12", "length_ang": 1.298, "bond_order": 0.44}, {"atoms": "O10–H12", "length_ang": 1.219, "bond_order": 0.43}]}, {"point": "intermediate 6", "what": "an adduct", "molecules": "Si₂H₈N₂OF₃⁻ + 2 H₂O", "free_energy_at_25_C_kJ_per_mol": {"ωB97M-V": 10.6, "PBE0-D3(BJ)": 19.6, "r²SCAN-D4": 5.3, "LC-ωPBE-D3(BJ)": 17.0, "CCSD(T)": 19.0, "ωB97M-V in C-PCM": 9.1}, "energy_without_thermal_terms_by_ωB97M-V_kJ_per_mol": -82.2, "centre": "Si2", "centre's_charge": 1.89, "centre's_neighbours": [{"atoms": "Si2–N5", "group": "NH₂(Si), which leaves", "length_ang": 2.05, "bond_order": 0.36, "charge": -0.93, "hydrogen_bonds_accepted": 0}, {"atoms": "Si2–N1", "group": "NH₂", "length_ang": 1.819, "bond_order": 0.62, "charge": -1.0, "hydrogen_bonds_accepted": 1, "angle_from_the_leaving_atom": 90}, {"atoms": "Si2–F3", "group": "F", "length_ang": 1.728, "bond_order": 0.47, "charge": -0.64, "hydrogen_bonds_accepted": 0, "angle_from_the_leaving_atom": 85}, {"atoms": "Si2–F4", "group": "F", "length_ang": 1.711, "bond_order": 0.51, "charge": -0.65, "hydrogen_bonds_accepted": 0, "angle_from_the_leaving_atom": 173}, {"atoms": "Si2–F7", "group": "F", "length_ang": 1.729, "bond_order": 0.49, "charge": -0.66, "hydrogen_bonds_accepted": 0, "angle_from_the_leaving_atom": 84}, {"atoms": "Si2–O8", "group": "OH", "length_ang": 1.752, "bond_order": 0.57, "charge": -0.92, "hydrogen_bonds_accepted": 1, "angle_from_the_leaving_atom": 89}]}, {"point": "saddle 7", "what": "Between the two ends of its descents, Si2–N5 breaks.", "unstable_mode_per_cm": "106i", "that_mode_mostly_changes": ["Si2–N5"], "free_energy_at_25_C_kJ_per_mol": {"ωB97M-V": 14.5, "PBE0-D3(BJ)": 24.2, "r²SCAN-D4": 10.8, "LC-ωPBE-D3(BJ)": 24.0, "CCSD(T)": 20.5, "ωB97M-V in C-PCM": 12.0}, "energy_without_thermal_terms_by_ωB97M-V_kJ_per_mol": -62.3, "centre": "Si2", "centre's_charge": 1.92, "centre's_neighbours": [{"atoms": "Si2–N5", "group": "NH₂(Si), which leaves", "length_ang": 2.542, "bond_order": 0.16, "charge": -0.98, "hydrogen_bonds_accepted": 0}, {"atoms": "Si2–N1", "group": "NH₂", "length_ang": 1.784, "bond_order": 0.69, "charge": -0.99, "hydrogen_bonds_accepted": 1, "angle_from_the_leaving_atom": 83}, {"atoms": "Si2–F3", "group": "F", "length_ang": 1.713, "bond_order": 0.49, "charge": -0.65, "hydrogen_bonds_accepted": 0, "angle_from_the_leaving_atom": 87}, {"atoms": "Si2–F4", "group": "F", "length_ang": 1.696, "bond_order": 0.5, "charge": -0.65, "hydrogen_bonds_accepted": 0, "angle_from_the_leaving_atom": 84}, {"atoms": "Si2–F7", "group": "F", "length_ang": 1.673, "bond_order": 0.54, "charge": -0.64, "hydrogen_bonds_accepted": 0, "angle_from_the_leaving_atom": 177}, {"atoms": "Si2–O8", "group": "OH", "length_ang": 1.729, "bond_order": 0.62, "charge": -0.88, "hydrogen_bonds_accepted": 1, "angle_from_the_leaving_atom": 80}]}, {"point": "the products' complex", "molecules": "SiH₅NO₂F₃⁻ + SiH₅N + H₂O", "free_energy_at_25_C_kJ_per_mol": {"ωB97M-V": -53.0, "PBE0-D3(BJ)": -40.4, "r²SCAN-D4": -56.7, "LC-ωPBE-D3(BJ)": -45.3, "CCSD(T)": -46.8, "ωB97M-V in C-PCM": -51.7}, "energy_without_thermal_terms_by_ωB97M-V_kJ_per_mol": -133.8, "centre": "Si2", "centre's_charge": 1.92, "centre's_neighbours": [{"atoms": "Si2–N5", "group": "NH₂(Si), which leaves", "length_ang": 4.087, "bond_order": 0, "charge": -1.02, "hydrogen_bonds_accepted": 1}, {"atoms": "Si2–N1", "group": "NH₃", "length_ang": 2.0, "bond_order": 0.39, "charge": -0.76, "hydrogen_bonds_accepted": 0}, {"atoms": "Si2–F3", "group": "F", "length_ang": 1.724, "bond_order": 0.49, "charge": -0.65, "hydrogen_bonds_accepted": 0}, {"atoms": "Si2–F4", "group": "F", "length_ang": 1.713, "bond_order": 0.51, "charge": -0.66, "hydrogen_bonds_accepted": 0}, {"atoms": "Si2–F7", "group": "F", "length_ang": 1.735, "bond_order": 0.48, "charge": -0.67, "hydrogen_bonds_accepted": 0}, {"atoms": "Si2–O8", "group": "OH", "length_ang": 1.738, "bond_order": 0.58, "charge": -0.92, "hydrogen_bonds_accepted": 1}, {"atoms": "Si2–O10", "group": "OH", "length_ang": 1.742, "bond_order": 0.59, "charge": -0.97, "hydrogen_bonds_accepted": 0}], "imaginary_modes_counted_as_real_per_cm": ["10i"]}], "barrier": {"at_25_C_kJ_per_mol": {"ωB97M-V": 62.0, "PBE0-D3(BJ)": 60.9, "r²SCAN-D4": 61.1, "LC-ωPBE-D3(BJ)": 62.6, "CCSD(T)": 68.0, "ωB97M-V in C-PCM": 60.9}, "range_over_the_methods_kJ_per_mol": 7.1, "that_range_as_percent_of_ωB97M-V's_barrier": 11, "by_ωB97M-V_it_runs": "from intermediate 7, a side well that is reached more easily than that top, to saddle 1", "its_parts_by_ωB97M-V_kJ_per_mol": {"energy_in_a_vacuum": 84.7, "the_continuum": -19.4, "zero_point_energy": -3.1, "thermal_enthalpy": -1.0, "minus_T_times_entropy": 0.7}, "the_same_rise_by_the_structures'_B3LYP-D4_kJ_per_mol": 48.9}, "rates": [{"celsius": 25, "barrier_by_ωB97M-V_kJ_per_mol": 62.0, "log10_of_the_rate_per_second_with_1_mol_per_L_of_etchant": {"ωB97M-V": 1.9, "PBE0-D3(BJ)": 2.1, "r²SCAN-D4": 2.1, "LC-ωPBE-D3(BJ)": 1.8, "CCSD(T)": 0.9, "ωB97M-V in C-PCM": 2.1}, "log10_of_the_dilute_rate_constant_from_the_separate_reactants_by_ωB97M-V_L_per_mol_s": 3.6}, {"celsius": 80, "barrier_by_ωB97M-V_kJ_per_mol": 64.9, "log10_of_the_rate_per_second_with_1_mol_per_L_of_etchant": {"ωB97M-V": 3.3, "PBE0-D3(BJ)": 3.0, "r²SCAN-D4": 3.8, "LC-ωPBE-D3(BJ)": 2.3, "CCSD(T)": 1.8, "ωB97M-V in C-PCM": 3.7}}], "another_path": {"mechanism": "associative: the centre takes a new group, and the bond breaks afterwards", "points": ["the reactants' complex", {"point": "saddle 8", "what": "Between the two ends of its descents, Si2–O8 forms and H17 moves from O8 to F7.", "unstable_mode_per_cm": "39i", "that_mode_mostly_changes": ["Si2–O8"], "free_energy_at_25_C_kJ_per_mol": {"ωB97M-V": 53.5, "PBE0-D3(BJ)": 57.1, "r²SCAN-D4": 50.2, "LC-ωPBE-D3(BJ)": 59.5, "CCSD(T)": 58.5, "ωB97M-V in C-PCM": 52.1}, "energy_without_thermal_terms_by_ωB97M-V_kJ_per_mol": -10.1, "centre": "Si2", "centre's_charge": 1.93, "centre's_neighbours": [{"atoms": "Si2–N5", "group": "NH(Si), which leaves", "length_ang": 1.696, "bond_order": 0.8, "charge": -1.21, "hydrogen_bonds_accepted": 0}, {"atoms": "Si2–N1", "group": "NH₂", "length_ang": 1.68, "bond_order": 0.88, "charge": -1.07, "hydrogen_bonds_accepted": 0, "angle_from_the_leaving_atom": 122}, {"atoms": "Si2–F3", "group": "F", "length_ang": 1.625, "bond_order": 0.6, "charge": -0.58, "hydrogen_bonds_accepted": 0, "angle_from_the_leaving_atom": 110}, {"atoms": "Si2–F4", "group": "F", "length_ang": 1.626, "bond_order": 0.6, "charge": -0.59, "hydrogen_bonds_accepted": 0, "angle_from_the_leaving_atom": 102}, {"atoms": "Si2–O8", "group": "OH₂", "length_ang": 2.854, "bond_order": 0.07, "charge": -0.78, "hydrogen_bonds_accepted": 1, "angle_from_the_leaving_atom": 77}]}, "intermediate 2", "saddle 3", "intermediate 3", "saddle 4", "intermediate 4", "saddle 5", "intermediate 5", "saddle 6", "intermediate 6", "saddle 7", "the products' complex"], "barrier_at_25_C_kJ_per_mol": {"ωB97M-V": 63.0, "PBE0-D3(BJ)": 62.9, "r²SCAN-D4": 63.3, "LC-ωPBE-D3(BJ)": 62.7, "CCSD(T)": 64.9, "ωB97M-V in C-PCM": 64.1}}, "other_minima": [{"point": "intermediate 7", "what": "an adduct", "molecules": "Si₂H₆N₂F₃⁻ + 3 H₂O", "free_energy_at_25_C_kJ_per_mol": {"ωB97M-V": -9.5, "PBE0-D3(BJ)": -5.9, "r²SCAN-D4": -13.1, "LC-ωPBE-D3(BJ)": -3.2, "CCSD(T)": -6.4, "ωB97M-V in C-PCM": -12.0}, "energy_without_thermal_terms_by_ωB97M-V_kJ_per_mol": -88.9, "centre": "Si2", "centre's_charge": 1.91, "centre's_neighbours": [{"atoms": "Si2–N5", "group": "NH(Si), which leaves", "length_ang": 1.73, "bond_order": 0.75, "charge": -1.19, "hydrogen_bonds_accepted": 0}, {"atoms": "Si2–N1", "group": "NH₂", "length_ang": 1.743, "bond_order": 0.74, "charge": -1.02, "hydrogen_bonds_accepted": 1, "angle_from_the_leaving_atom": 124}, {"atoms": "Si2–F3", "group": "F", "length_ang": 1.728, "bond_order": 0.46, "charge": -0.65, "hydrogen_bonds_accepted": 0, "angle_from_the_leaving_atom": 90}, {"atoms": "Si2–F4", "group": "F", "length_ang": 1.743, "bond_order": 0.46, "charge": -0.64, "hydrogen_bonds_accepted": 1, "angle_from_the_leaving_atom": 91}, {"atoms": "Si2–F7", "group": "F", "length_ang": 1.655, "bond_order": 0.58, "charge": -0.61, "hydrogen_bonds_accepted": 0, "angle_from_the_leaving_atom": 118}]}], "ways_into_side_wells": [{"from": "the reactants' complex", "to": "intermediate 7", "point": "saddle 9", "what": "Between the two ends of its descents, Si2–F7 forms.", "unstable_mode_per_cm": "45i", "that_mode_mostly_changes": ["Si2–F7"], "free_energy_at_25_C_kJ_per_mol": {"ωB97M-V": 43.3, "PBE0-D3(BJ)": 44.9, "r²SCAN-D4": 39.0, "LC-ωPBE-D3(BJ)": 49.1, "CCSD(T)": 46.8, "ωB97M-V in C-PCM": 44.5}, "energy_without_thermal_terms_by_ωB97M-V_kJ_per_mol": -22.2, "centre": "Si2", "centre's_charge": 1.96, "centre's_neighbours": [{"atoms": "Si2–N5", "group": "NH(Si), which leaves", "length_ang": 1.686, "bond_order": 0.82, "charge": -1.21, "hydrogen_bonds_accepted": 0}, {"atoms": "Si2–N1", "group": "NH₂", "length_ang": 1.699, "bond_order": 0.81, "charge": -1.04, "hydrogen_bonds_accepted": 1, "angle_from_the_leaving_atom": 118}, {"atoms": "Si2–F3", "group": "F", "length_ang": 1.615, "bond_order": 0.62, "charge": -0.59, "hydrogen_bonds_accepted": 0, "angle_from_the_leaving_atom": 108}, {"atoms": "Si2–F4", "group": "F", "length_ang": 1.62, "bond_order": 0.61, "charge": -0.58, "hydrogen_bonds_accepted": 0, "angle_from_the_leaving_atom": 110}, {"atoms": "Si2–F7", "group": "F", "length_ang": 2.891, "bond_order": 0.05, "charge": -0.72, "hydrogen_bonds_accepted": 2, "angle_from_the_leaving_atom": 70}]}], "net_reaction": {"about": "That bond's reaction with the neutral reagent, between separate molecules in the continuum with no explicit water, each at 1 mol/L but for water, which is pure. Against eight measured equilibria, ωB97M-V's net reactions are 28 kJ/mol (109%) too favourable for the four in which HF replaces a borate's OH, and 6 (47%) off on average for the rest. Against the NBS tables (Wagman et al., J. Phys. Chem. Ref. Data 11, Suppl. 2, 1982), ωB97M-V in SMD hydrates a lone HF 14 kJ/mol (43%) too weakly, and a water 4 kJ/mol (16%) too strongly, which by itself makes the side with HF too high.", "smiles": "F + N[Si](F)(F)N[SiH3] >> N[SiH3] + N[Si](F)(F)F", "free_energy_at_25_C_kJ_per_mol": {"ωB97M-V": -58.0, "PBE0-D3(BJ)": -54.3, "r²SCAN-D4": -63.6, "LC-ωPBE-D3(BJ)": -52.3, "CCSD(T)": -59.2, "ωB97M-V in C-PCM": -59.7}, "energy_without_thermal_terms_by_ωB97M-V_kJ_per_mol": -50.5}, "other_saddles_or_held_points": {"about": "These are the structures' own B3LYP-D4 energies, with no thermal terms, above the reactants' complex. None is on the paths above.", "list": [{"between": ["intermediate 5", "an adduct"], "is_a_saddle": true, "energy_kJ_per_mol": -2.3, "changing_bonds_ang": ["O–H 1.23", "O–H 1.20"]}, {"between": ["the products' complex", "an adduct"], "is_a_saddle": true, "energy_kJ_per_mol": 0.5, "changing_bonds_ang": ["Si–N 2.44"]}, {"between": ["the products' complex", "intermediate 5"], "is_a_saddle": true, "energy_kJ_per_mol": 6.3, "changing_bonds_ang": ["Si–N 3.07", "O–H 1.12", "O–H 1.32"]}, {"between": ["intermediate 7", "an adduct"], "is_a_saddle": true, "energy_kJ_per_mol": 10.4, "changing_bonds_ang": ["N–H 1.31", "O–H 1.21"]}, {"between": ["intermediate 7", "intermediate 4"], "is_a_saddle": true, "energy_kJ_per_mol": 29.4, "changing_bonds_ang": ["Si–O 2.79"]}, {"between": ["intermediate 4", "an adduct"], "is_a_saddle": true, "energy_kJ_per_mol": 29.9, "changing_bonds_ang": ["Si–O 2.64"]}]}, "starts_in_the_search": 8854, "series": ["Si–NHSiH₃, with NH₂ or F on the centre, in which what changes is the number of F groups on the centre", "Si(NH₂)F₂–NHSiH₃ with each etchant"], "structures_ang": {"the separate cluster": ["N 0.248 1.161 1.427", "Si 1.192 0.328 0.321", "F 2.471 -0.463 0.915", "F 1.914 1.456 -0.581", "N 0.290 -0.795 -0.556", "Si -1.391 -0.720 -1.014", "H 0.493 2.091 1.761", "H -0.384 0.680 2.063", "H 0.787 -1.632 -0.867", "H -2.291 -1.127 0.095", "H -1.588 -1.644 -2.155", "H -1.741 0.665 -1.408"], "the reactants' complex": ["N 0.921 2.093 0.719", "Si 0.046 1.077 1.741", "F 1.004 0.759 3.005", "F -1.201 1.772 2.505", "N -0.520 -0.287 0.941", "Si -1.823 -1.369 1.319", "F 0.684 -0.766 -1.561", "O -0.229 1.637 -2.081", "O -0.942 -2.711 -2.153", "O 2.913 0.198 -0.512", "H 0.562 2.250 -0.229", "H 1.401 2.912 1.088", "H -0.031 -0.498 0.049", "H -1.368 -2.778 1.219", "H -2.977 -1.196 0.400", "H -2.268 -1.091 2.705", "H 0.224 1.965 -2.872", "H 0.123 0.717 -1.946", "H -0.303 -1.984 -1.918", "H -0.836 -3.371 -1.452", "H 2.145 -0.240 -0.957", "H 2.473 0.911 -0.009"], "saddle 1": ["N -1.149 1.269 -1.444", "Si -0.707 1.601 0.171", "F -1.853 2.323 1.059", "F 0.282 2.890 -0.056", "N 0.318 0.576 1.047", "Si 1.986 0.832 1.448", "F -0.693 -2.097 1.332", "O -2.320 -0.303 0.603", "O 1.104 -2.582 -0.425", "O 0.849 -0.643 -2.419", "H -1.993 0.739 -1.646", "H -2.900 -0.601 -0.112", "H 0.923 -1.323 -1.710", "H 2.851 0.996 0.250", "H 2.439 -0.363 2.201", "H 2.175 2.037 2.296", "H -1.769 -1.106 0.861", "H 0.184 -0.001 -2.084", "H 0.948 -3.471 -0.776", "H 0.386 -2.437 0.263", "H -0.007 -0.381 1.243", "H -1.054 2.044 -2.102"], "intermediate 1": ["N -1.141 1.045 -1.380", "Si -0.852 1.314 0.307", "F -1.888 2.338 1.089", "F 0.202 2.623 -0.038", "N 0.385 0.530 1.219", "Si 2.036 1.009 1.357", "F -1.522 -2.307 0.264", "O -2.012 -0.066 0.771", "O 1.036 -2.635 -0.306", "O 1.014 -0.644 -2.304", "H -1.960 0.517 -1.674", "H -2.951 0.104 0.602", "H 1.077 -1.355 -1.629", "H 2.729 1.130 0.049", "H 2.729 -0.048 2.143", "H 2.224 2.296 2.078", "H -1.779 -1.167 0.508", "H 0.277 -0.071 -1.979", "H 1.143 -3.526 -0.670", "H 0.074 -2.564 -0.075", "H 0.144 -0.340 1.689", "H -0.966 1.817 -2.020"], "saddle 2": ["N 1.196 -0.344 1.070", "Si -0.498 -0.707 1.111", "F -0.326 -1.589 2.564", "F -1.477 0.378 1.893", "N -1.289 -2.014 0.302", "Si -1.786 -2.114 -1.346", "F 1.764 3.346 -0.521", "O -0.739 0.340 -0.416", "O 1.586 2.383 1.954", "O 0.864 1.523 -1.775", "H 1.638 -0.109 0.184", "H 1.807 -0.951 1.612", "H 0.076 0.908 -1.075", "H -0.685 -1.906 -2.322", "H -2.881 -1.174 -1.704", "H -2.305 -3.495 -1.550", "H -1.533 0.895 -0.395", "H 1.295 2.348 -1.213", "H 1.663 2.792 1.056", "H 1.436 1.428 1.753", "H -1.394 -2.867 0.849", "H 1.588 0.930 -2.028"], "intermediate 2": ["N -0.483 -1.041 1.149", "Si -0.255 -0.855 -0.592", "F -1.444 -2.051 -0.905", "F 0.965 0.401 -0.253", "N 0.955 -1.713 -1.493", "Si 2.600 -1.270 -1.741", "F -1.641 2.848 2.112", "O -1.231 0.295 -1.345", "O 0.540 3.027 0.387", "O -2.410 0.588 2.023", "H -0.811 -1.961 1.442", "H -1.983 1.862 2.062", "H -3.147 0.516 1.396", "H 2.777 0.009 -2.480", "H 3.392 -1.163 -0.487", "H 3.223 -2.343 -2.565", "H -0.849 1.183 -1.350", "H 0.660 -2.594 -1.909", "H 0.319 -0.782 1.723", "H 0.718 2.089 0.171", "H -0.224 2.993 0.996", "H -1.671 -0.039 1.662"], "saddle 3": ["N -0.507 -0.959 1.141", "Si -0.270 -0.807 -0.624", "F -1.472 -1.993 -0.898", "F 0.956 0.434 -0.297", "N 0.933 -1.711 -1.477", "Si 2.590 -1.303 -1.722", "F -1.598 2.789 2.117", "O -1.241 0.339 -1.379", "O 0.496 3.054 0.446", "O -2.346 0.565 2.011", "H -0.803 -1.893 1.432", "H -1.982 1.678 2.053", "H -3.093 0.516 1.392", "H 2.792 -0.050 -2.497", "H 3.366 -1.169 -0.460", "H 3.201 -2.413 -2.504", "H -0.852 1.224 -1.404", "H 0.627 -2.598 -1.872", "H 0.316 -0.707 1.692", "H 0.693 2.132 0.188", "H -0.271 2.976 1.060", "H -1.535 -0.105 1.602"], "intermediate 3": ["N 1.026 0.811 1.003", "Si -0.238 -0.667 1.368", "F 0.719 -0.955 2.689", "F -1.206 -2.000 1.807", "N 0.130 -1.373 -0.158", "Si -0.496 -2.855 -0.786", "F 0.327 2.328 -1.225", "O -1.486 0.388 1.628", "O 1.425 0.317 -2.431", "O -1.493 2.886 0.483", "H 1.976 0.454 0.866", "H 1.077 1.455 1.797", "H -2.349 2.993 0.042", "H -1.979 -2.880 -0.902", "H 0.063 -3.015 -2.155", "H -0.096 -4.047 0.007", "H -1.446 1.305 1.263", "H 0.687 -0.838 -0.831", "H 1.015 1.123 -2.006", "H 2.380 0.460 -2.369", "H -0.829 2.727 -0.254", "H 0.793 1.383 0.163"], "saddle 4": ["N 0.458 -1.703 0.709", "Si -0.459 -0.077 0.249", "F 1.096 0.619 0.185", "F -1.823 -1.038 0.043", "N -0.816 0.494 1.861", "Si 0.176 1.457 2.877", "F 0.276 -1.153 -1.798", "O -1.071 1.040 -0.871", "O 2.094 0.509 -2.608", "O -1.656 -0.997 -3.509", "H -0.143 -2.352 1.225", "H 1.295 -1.535 1.273", "H -2.164 -0.209 -3.267", "H 1.476 0.807 3.201", "H -0.551 1.685 4.155", "H 0.509 2.792 2.305", "H -0.420 1.706 -1.129", "H -0.923 -1.037 -2.831", "H 2.248 1.016 -1.796", "H 1.395 -0.144 -2.327", "H -1.744 0.277 2.219", "H 0.746 -2.156 -0.166"], "intermediate 4": ["N -0.627 0.264 1.639", "Si 1.081 -0.444 0.888", "F 1.734 1.084 1.362", "F 1.375 -1.026 2.493", "N 0.659 0.235 -0.755", "Si 1.338 1.710 -1.338", "F 2.640 -0.985 0.427", "O 0.302 -1.964 0.480", "O -2.288 -2.079 -0.366", "O -2.084 0.616 -1.211", "H -0.595 0.289 2.661", "H -0.822 1.216 1.322", "H -1.100 0.512 -1.048", "H 2.821 1.833 -1.257", "H 0.987 1.839 -2.783", "H 0.754 2.884 -0.640", "H -1.347 -2.098 -0.058", "H -2.166 0.729 -2.170", "H -1.433 -0.309 1.378", "H -2.380 -1.168 -0.717", "H 0.691 -0.502 -1.462", "H 0.461 -2.635 1.156"], "saddle 5": ["N -0.714 0.189 1.643", "Si 1.009 -0.427 0.919", "F 1.588 1.149 1.300", "F 1.367 -0.948 2.508", "N 0.544 0.213 -0.807", "Si 1.336 1.672 -1.413", "F 2.562 -0.880 0.389", "O 0.290 -1.960 0.501", "O -2.198 -2.058 -0.703", "O -1.950 0.624 -0.893", "H -0.583 0.941 2.324", "H -1.355 0.539 0.911", "H -0.658 0.423 -0.898", "H 2.805 1.661 -1.245", "H 1.043 1.751 -2.869", "H 0.744 2.859 -0.759", "H -1.319 -2.130 -0.262", "H -2.162 1.216 -1.628", "H -1.200 -0.572 2.124", "H -2.255 -1.082 -0.873", "H 0.695 -0.558 -1.466", "H 0.410 -2.621 1.196"], "intermediate 5": ["N -0.708 0.211 1.605", "Si 1.015 -0.434 0.957", "F 1.599 1.147 1.285", "F 1.364 -0.927 2.545", "N 0.573 0.180 -0.829", "Si 1.350 1.674 -1.430", "F 2.558 -0.886 0.412", "O 0.293 -1.958 0.531", "O -2.143 -2.042 -0.831", "O -2.091 0.608 -0.774", "H -0.596 1.003 2.242", "H -1.346 0.511 0.834", "H -0.492 0.338 -0.905", "H 2.813 1.630 -1.241", "H 1.054 1.749 -2.882", "H 0.733 2.831 -0.753", "H -1.290 -2.126 -0.348", "H -2.391 1.274 -1.408", "H -1.196 -0.523 2.124", "H -2.239 -1.048 -0.905", "H 0.770 -0.599 -1.467", "H 0.368 -2.614 1.237"], "saddle 6": ["N -0.753 0.230 1.421", "Si 0.947 -0.417 1.048", "F 1.584 1.167 1.284", "F 1.269 -0.805 2.675", "N 0.735 0.130 -0.893", "Si 1.346 1.747 -1.370", "F 2.507 -0.949 0.580", "O 0.249 -1.968 0.664", "O -2.048 -2.059 -0.880", "O -2.184 0.665 -0.600", "H -0.699 1.073 1.995", "H -1.520 0.493 0.407", "H -0.259 0.065 -1.146", "H 1.114 1.884 -2.831", "H 0.573 2.786 -0.667", "H 2.795 1.822 -1.111", "H -1.223 -2.122 -0.343", "H -3.039 1.019 -0.316", "H -1.270 -0.454 1.979", "H -2.237 -1.087 -0.855", "H 1.199 -0.600 -1.444", "H 0.914 -2.618 0.403"], "intermediate 6": ["N -0.624 0.311 1.392", "Si 0.988 -0.477 1.094", "F 1.794 1.039 1.290", "F 1.291 -0.876 2.731", "N 0.874 0.041 -0.886", "Si 1.149 1.759 -1.304", "F 2.509 -1.169 0.652", "O 0.185 -1.988 0.718", "O -2.029 -2.036 -0.901", "O -2.227 0.775 -0.710", "H -0.525 1.168 1.936", "H -1.626 0.656 0.116", "H -0.036 -0.276 -1.233", "H 0.716 1.954 -2.711", "H 0.351 2.639 -0.434", "H 2.597 2.031 -1.211", "H -1.232 -2.070 -0.313", "H -3.060 1.135 -0.372", "H -1.226 -0.302 1.944", "H -2.241 -1.078 -0.925", "H 1.560 -0.549 -1.369", "H 0.813 -2.688 0.498"], "saddle 7": ["N 0.108 -0.625 1.752", "Si -0.456 -0.975 0.097", "F -1.787 0.076 0.338", "F 0.995 -1.783 -0.246", "N 0.896 1.103 -0.463", "Si -0.057 2.562 -0.520", "F -1.334 -2.369 0.389", "O -0.731 -0.888 -1.608", "O 1.290 -0.382 -3.312", "O -0.791 -2.493 3.555", "H -0.221 0.266 2.124", "H 1.122 -0.644 1.859", "H 1.311 0.826 -1.357", "H -1.140 2.377 -1.513", "H 0.725 3.766 -0.922", "H -0.610 2.814 0.830", "H -1.508 -0.353 -1.822", "H -0.464 -1.808 2.887", "H 0.928 0.204 -3.993", "H 0.520 -0.586 -2.717", "H 1.639 1.105 0.238", "H -0.435 -2.195 4.405"], "the products' complex": ["N -0.607 1.706 -0.301", "Si -0.138 0.383 -1.726", "F -1.422 -0.577 -1.090", "F 0.095 -0.756 -2.984", "N 0.184 -2.104 1.502", "Si -1.422 -1.746 2.059", "F -1.310 1.214 -2.697", "O 1.006 -0.359 -0.648", "O 2.557 1.222 0.832", "O 1.116 1.458 -2.279", "H -1.029 2.552 -0.691", "H 0.222 1.994 0.225", "H 0.353 -3.067 1.206", "H -1.609 -0.275 2.075", "H -2.384 -2.387 1.134", "H -1.710 -2.240 3.437", "H 2.001 0.629 0.248", "H 0.805 2.012 -3.005", "H -1.273 1.322 0.375", "H 2.998 1.826 0.217", "H 0.953 -1.818 2.113", "H 0.615 -0.988 -0.002"], "saddle 8": ["N -0.187 -1.589 0.873", "Si 1.006 -0.627 0.184", "F 1.554 0.487 1.232", "F 2.300 -1.597 0.010", "N 0.849 0.042 -1.366", "Si 1.867 -0.148 -2.759", "F -2.061 -0.082 2.488", "O -1.213 1.147 0.451", "O -2.701 0.805 -1.823", "O 0.036 0.557 3.888", "H -0.925 -1.203 1.471", "H -0.940 2.042 0.696", "H 0.718 0.620 3.201", "H 1.330 0.737 -3.819", "H 3.272 0.230 -2.463", "H 1.882 -1.547 -3.259", "H -1.612 0.738 1.284", "H -0.787 0.304 3.381", "H -2.245 0.075 -2.266", "H -2.190 0.944 -0.988", "H 0.024 0.626 -1.502", "H 0.025 -2.561 1.087"], "intermediate 7": ["N -0.428 1.573 1.444", "Si 0.996 0.573 1.335", "F 0.346 -0.498 2.526", "F 1.688 1.669 0.169", "N 1.163 -0.751 0.235", "Si 0.608 -2.366 0.460", "F 2.264 0.903 2.345", "O -1.214 -0.140 -2.576", "O 0.801 1.799 -2.452", "O -2.361 0.310 -0.143", "H 0.107 1.103 -2.504", "H -0.946 1.550 2.321", "H 1.541 -0.535 -0.685", "H 0.871 -3.099 -0.809", "H -0.851 -2.464 0.735", "H 1.310 -3.095 1.549", "H -0.817 -1.024 -2.560", "H -1.639 -0.032 -1.686", "H -0.362 2.530 1.102", "H 1.112 1.764 -1.527", "H -2.527 -0.533 0.306", "H -1.664 0.762 0.416"], "saddle 9": ["N -0.563 0.084 -1.980", "Si -0.477 1.283 -0.780", "F -1.818 2.166 -0.950", "F 0.686 2.366 -1.092", "N -0.398 0.784 0.829", "Si -1.493 0.896 2.165", "F 1.753 -0.520 -0.418", "O -1.782 -2.254 -0.710", "O 3.436 1.367 0.070", "O 0.698 -2.652 0.537", "H -0.920 0.355 -2.897", "H 0.292 -0.467 -2.072", "H 0.423 0.182 0.962", "H -2.491 1.951 1.874", "H -0.748 1.241 3.401", "H -2.209 -0.383 2.413", "H -1.527 -1.441 -1.200", "H -0.950 -2.486 -0.237", "H 2.936 2.165 -0.158", "H 2.795 0.622 -0.117", "H 1.159 -1.845 0.154", "H 1.197 -3.414 0.206"]}, "run_times": ["search by a learned potential (OrbMol-v2) plus a model of solvation, 4 runs (10 to 22 atoms): 94 to 1,431 s each on 16 vCPUs (AMD EPYC, Intel Xeon).", "convergence of saddles, with the descents to their ends, by B3LYP-D4 in C-PCM water, in PySCF, 15 runs (22 atoms): 262 to 689 s each on 8 vCPUs (AMD EPYC, Intel Xeon).", "relaxation of the lowest candidates by B3LYP-D4 in C-PCM water, in PySCF, 11 runs (22 atoms): 34 to 448 s each on 8 vCPUs (AMD EPYC, Intel Xeon).", "vibrations by B3LYP-D4 in C-PCM water, in PySCF, 18 runs (22 atoms): 310 to 839 s each on 16 vCPUs (AMD EPYC, Intel Xeon).", "def2-TZVPD single points in PySCF, in four functionals in SMD water, and in ωB97M-V also in C-PCM and a vacuum, 28 runs (2 to 22 atoms): 11 to 613 s each on 4 vCPUs (AMD EPYC, Intel Xeon).", "relaxation of the lowest candidates by B3LYP-D4 in C-PCM water, in PySCF, 5 runs (2 to 12 atoms): 12 to 149 s each on 4 vCPUs (AMD EPYC, Intel Xeon).", "vibrations by B3LYP-D4 in C-PCM water, in PySCF, 5 runs (2 to 12 atoms): 7 to 238 s each on 4 vCPUs (AMD EPYC, Intel Xeon).", "search by a learned potential (OrbMol-v2) plus a model of solvation, 3 runs (2 to 7 atoms): 11 to 131 s each on 4 vCPUs (AMD EPYC)."]}